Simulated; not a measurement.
{"formula": "Cu6NbO8", "space_group": "I422", "property": "magnetic ground state among collinear orders", "method": {"name": "r²SCAN", "program": "dft", "known_error": "On oxides and halides that come out as metals without a U in our tests, it told rightly whether a magnet has a net moment or is an antiferromagnet in 25 of 44, and gave moments to 32 of 38 that have no magnetic order. Its competing phases and elements may have used any of our builds. Put on one zero, their energies agreed within 0.13 meV per atom in nine of ten, but about one magnetic run in fifty ended in another state."}, "notes": ["The moments are spins alone, and a site's is that within a sphere whose radius is about 0.4 of its atom's shortest bond.", "A label such as Cu2 counts that element's sites, in the structure's order.", "r²SCAN binds monovalent Cu in oxides too weakly against divalent Cu and the metal, by about 0.1 eV for each Cu atom in our test against measurement. So it makes Cu₂O unstable against CuO and Cu, though the real one is stable.", "Without a U, r²SCAN can turn an insulating oxide or halide with moments into a metal.", "r²SCAN can give a metal moments that are too large, or that the real one lacks, and can choose the wrong order."], "caution": "Some of these results are doubtful; see the notes after them.", "structure": {"cell": {"a": 6.44, "c": 9.182}, "sites": [["Cu", "4c", 0, 0.5, 0], ["Cu", "8j", 0.2686, 0.7686, 0.25], ["Nb", "2a", 0, 0, 0], ["O", "16k", 0.0228, 0.2711, 0.8658]], "relaxed_in": "r²SCAN", "starting_structure": "a calculated one from the Alexandria database"}, "values": {"magnetic_order": "antiferromagnetic", "kind_of_order_is_decided_in_this_method": true, "net_moment_μB_per_formula_unit": 0.0, "site_moments_μB": {"Cu2": [0.42, -0.42], "Cu1": [0.45, -0.45], "O": [0.04, -0.04]}, "list_of_orders": [{"order": "the ground state's order (spins opposed in 2/3 of the Cu–Cu pairs at 3.24 Å and 4/9 at 4.58 Å)", "energy_meV_per_magnetic_atom": -41}, {"order": "spins opposed in half of the Cu–Cu pairs at 3.24 Å and all at 4.58 Å", "energy_meV_per_magnetic_atom": -37}, {"order": "spins opposed in 2/3 of the Cu–Cu pairs at 3.24 Å and 1/3 at 4.58 Å", "energy_meV_per_magnetic_atom": -36}, {"order": "spins opposed in half of the Cu–Cu pairs at 3.24 Å and 5/9 at 4.58 Å", "energy_meV_per_magnetic_atom": -34}, {"order": "parallel spins (0.6 μB on Cu)", "energy_meV_per_magnetic_atom": 0}]}, "ground_state": {"method": "r²SCAN", "program": "dft", "energy_above_hull_meV_per_atom": 122}, "notes_on_the_results": {"notes": ["By their coarse meshes of k-points, the list's energies can be several meV off.", "The crystal's relaxation began in space group Fm-3m with 15 atoms in the primitive cell, and didn't keep that symmetry.", "Spins are parallel out to 3.12 Å, and opposed in all of the Cu2–Cu2 pairs at 3.23 Å and in all of the Cu1–Cu2 pairs at 3.35 Å.", "This is the lowest state found from 12 collinear starts. The list's distances and energies, per Cu, are from rougher runs with fewer k-points, on the structure to which parallel spins first relaxed. With the two compared states relaxed and with the full k-points, this state lies 40 meV per Cu below parallel spins. The list leaves out further states, from −30 up.", "Parallel spins gain 6.6 meV per Cu by a distortion that changes the crystal's symmetry, to which an opposed order led, and the comparison allows for that.", "The ground state's Fermi level lies about 0.3 eV above a gap of about 0.3 eV, with 2 electrons between them for every 30 atoms."]}}